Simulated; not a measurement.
{"film": "amorphous Ga–Zn oxide (Ga:Zn = 5:1)", "defect": "an oxygen vacancy", "method": "Plane-wave PAW DFT in VASP 6.6.1, with the potentials In_d, Ga_d_GW, Zn, O and H, at 450 eV, in a periodic amorphous cell of about 72 metal atoms, made self-consistent at the one k-point (¼, ¼, ¼). Each run begins with a rough one in PBEsol, which in a charged cell gives a BRMIX warning, as it starts from neutral atoms. Every run is a single point at a structure that r²SCAN relaxed in our DFT code, in a cell that a learned potential had quenched. A defect's structure is a minimum from a search about one site. It needn't be the lowest there, nor its charge the stable one. The cell has one defect for about 100 O, and a uniform background cancels any charge. Its O are matched to the perfect film's by the least movement, which also names any vacant site, and a distance from the defect is from the nearest of that site and its H. The O K edge is the absorption of X-rays by one O's 1s electron, in the dipole approximation, as the mean of three polarisations. The cell is made self-consistent, without spin, with a whole 1s electron or half of one taken from that O and from the cell, in the meta-GGA r²SCAN or LAK. With that density held, the empty levels are found at four special k-points. A line's energy is its level, plus the cost in total energy of the whole hole in the same functional, plus one constant for each method, which puts crystalline ZnO's highest peak at 537.6 eV, the median of seven published spectra, which span 1.1 eV. Lines are Gaussians, 1 eV wide at half height, and there are no vibrations or excitations of a second electron. Everything is for 528 to 548 eV. The edge is where the cross-section first reaches 0.25 Mb, the mean energy is weighted by it, and a peak is a maximum that stands out by 3% of the highest. An initial-state shift is the depth of r²SCAN's 1s level with no hole, less the mean in the perfect cell. For that, the levels of the half of the atoms that lie furthest from the defect are aligned with the perfect cell's. The O is the hydroxyl's, or at a vacancy the one within 4 Å whose level the vacancy changes most, up or down. It's compared with the O at the same site of the perfect film. A film's spectrum would be the mean over all its O. The initial-state shifts aren't corrected for the charged defect's periodic images or background. In, Ga and Zn count as bonded to O within 2.65, 2.35 and 2.5 Å, and to H within 2.45, 2.2 and 2.25, and H to O within 1.3.", "film's_making": "The film is modelled by 8 cubic, periodic and stoichiometric cells of 174 atoms, with no surface and no hydrogen of their own. A learned potential cooled each from a melt, at 10 K/ps from 1,900 to 700 K, at no pressure. r²SCAN relaxed the cells to zero pressure, though a cube keeps a shear stress of about 1 GPa, and aged them: it put a vacancy (neutral, and +2) or a proton at each O, or a hydride beside each metal atom, relaxed, undid that and relaxed again, and kept any form that was over 0.04 eV lower with no O–O or metal–metal bond. A wider search can still find lower ones. A sputtered or ALD film isn't made so, and its structure may differ.", "known_errors": "At three sites in r²SCAN with a whole hole, a 3×3×3 mesh in place of the four k-points changed the cross-section by 1% on average, and moved the edge and peaks by at most 0.1 eV, though a faint peak can come or go. No larger cell was tried, and no second code has repeated a spectrum.", "lab_check": "Six measured peaks of crystalline β-Ga₂O₃, In₂O₃ and Mg(OH)₂ were compared with our nearest ones. On the scale that we had fixed beforehand, from the highest peaks of ZnO and MgO, r²SCAN's with a whole hole were 1.0 eV off on average, or 30% of the peaks' spacing, which misses our bar of 15%. That matched different peaks of MgO, so after seeing the spectra we set the scale here on ZnO alone. On it the miss is 0.5 eV (15%) with a whole hole in either functional, which is no fresh test. Half a hole does as well on the oxides, but gives no separate first peak in the hydroxide. The heights weren't checked, and we found no measured spectrum of a film like these or of a defect.", "series": "O K edges: oxygen vacancies in amorphous Ga–Zn oxide (Ga:Zn = 5:1)", "cell": {"name": "cell 1, site 151, from a later search", "atoms_with_no_defect": "Ga60 Zn12 O102", "side_Å": 12.77, "film's_density_g/cm³": 5.2}, "charge": "+2", "metals_about_the_vacant_site_in_the_perfect_film": "Ga4", "atoms_within_4_Å_of_the_defect_or_described_below,_by_their_numbers_in_this_cell,_xyz_in_Å": "the vacant site: 0.00 0.00 0.00; Ga 25: -0.75 0.42 -1.79; O 87: -1.01 1.45 1.06; O 112: -1.60 -1.02 -0.85; Ga 29: 2.08 0.15 -0.25; O 146: 1.14 0.62 -1.78; O 157: -0.05 -1.18 2.00; Ga 16: -1.06 -1.98 0.66; Ga 48: 0.04 0.69 2.27; O 88: 1.82 0.75 1.46; O 143: 2.54 -1.63 -0.15; O 106: -1.23 2.19 -1.82; O 168: -0.16 -3.45 -0.04; O 155: -1.01 -0.27 -3.45; Ga 41: -2.61 2.25 1.07; O 162: 1.04 -2.37 -2.54; O 92: 1.70 3.25 0.08; O 159: -3.40 1.52 -0.41; O 99: 3.65 0.94 -0.89; O 114: -2.60 -2.47 1.60; Zn 69: 1.95 2.87 1.98", "O": "atom 112", "is": "the most changed O within 4 Å", "neighbours_(and_how_many_O_each_metal_has)": "Ga at 1.87 Å (4 O), Ga at 1.92 Å (4 O), Ga at 1.92 Å (4 O)", "from_the_defect_Å": 2.08, "in_the_perfect_film": "Ga at 1.81 Å (4 O), Ga at 1.89 Å (5 O), Ga at 2.02 Å (5 O)", "moved_from_there_Å": 0.33, "initial-state_shift_in_r²SCAN_eV": 0.87, "of_which_the_change_from_the_perfect_film_eV": 1.05, "absorption_in_the_perfect_film": {"cross-section_in_Mb_at_every_0.5_eV_from_528_eV": {"r²SCAN, whole hole": "0.00 0.00 0.00 0.00 0.00 0.00 0.00 0.01 0.06 0.15 0.34 0.67 1.06 1.27 1.18 0.97 0.89 0.87 0.82 0.76 0.69 0.63 0.62 0.59 0.60 0.61 0.55 0.47 0.39 0.37 0.37 0.36 0.37 0.37 0.38 0.39 0.41 0.45 0.49 0.50 0.46", "r²SCAN, half a hole": "0.00 0.00 0.00 0.00 0.00 0.00 0.01 0.03 0.08 0.15 0.27 0.45 0.69 1.01 1.20 1.13 1.04 1.02 1.02 1.01 0.91 0.78 0.75 0.79 0.82 0.77 0.72 0.60 0.51 0.48 0.45 0.44 0.45 0.45 0.44 0.45 0.47 0.53 0.57 0.54 0.51", "LAK, whole hole": "0.00 0.00 0.00 0.00 0.00 0.00 0.00 0.02 0.07 0.16 0.35 0.66 1.03 1.25 1.16 0.97 0.91 0.89 0.79 0.71 0.67 0.60 0.57 0.55 0.57 0.57 0.51 0.45 0.38 0.36 0.37 0.36 0.36 0.37 0.37 0.37 0.40 0.43 0.47 0.48 0.45"}, "peaks_in_eV_(and_Mb)": {"r²SCAN, whole hole": "534.5 (1.28), 547.4 (0.51)", "r²SCAN, half a hole": "535.0 (1.21), 539.9 (0.82), 547.0 (0.57)", "LAK, whole hole": "534.6 (1.26), 547.4 (0.49)"}, "edge_eV": {"r²SCAN, whole hole": 532.8, "r²SCAN, half a hole": 532.92, "LAK, whole hole": 532.77}, "mean_energy_eV": {"r²SCAN, whole hole": 539.0, "r²SCAN, half a hole": 539.39, "LAK, whole hole": 538.95}}, "absorption_with_the_defect": {"cross-section_in_Mb_at_every_0.5_eV_from_528_eV": {"r²SCAN, whole hole": "0.00 0.00 0.00 0.00 0.00 0.00 0.00 0.00 0.02 0.06 0.22 0.63 1.15 1.48 1.53 1.37 1.02 0.83 0.76 0.70 0.69 0.72 0.71 0.60 0.49 0.45 0.49 0.46 0.36 0.31 0.31 0.30 0.28 0.27 0.29 0.33 0.38 0.38 0.35 0.37 0.39", "r²SCAN, half a hole": "0.00 0.00 0.00 0.00 0.00 0.00 0.00 0.01 0.04 0.10 0.21 0.37 0.60 0.90 1.32 1.65 1.52 1.27 1.05 0.92 0.93 0.98 0.92 0.77 0.67 0.69 0.68 0.55 0.46 0.43 0.40 0.36 0.33 0.33 0.37 0.41 0.43 0.41 0.42 0.44 0.41", "LAK, whole hole": "0.00 0.00 0.00 0.00 0.00 0.00 0.00 0.01 0.03 0.07 0.25 0.67 1.17 1.46 1.50 1.33 0.98 0.80 0.76 0.70 0.67 0.69 0.67 0.58 0.47 0.43 0.46 0.43 0.34 0.31 0.30 0.30 0.28 0.27 0.29 0.33 0.36 0.36 0.34 0.36 0.38"}, "peaks_in_eV_(and_Mb)": {"r²SCAN, whole hole": "534.8 (1.54)", "r²SCAN, half a hole": "535.6 (1.65), 538.5 (0.98)", "LAK, whole hole": "534.8 (1.50)"}, "edge_eV": {"r²SCAN, whole hole": 533.04, "r²SCAN, half a hole": 533.14, "LAK, whole hole": 532.99}, "mean_energy_eV": {"r²SCAN, whole hole": 538.51, "r²SCAN, half a hole": 538.97, "LAK, whole hole": 538.46}}, "change_from_the_perfect_film_eV": {"edge": {"r²SCAN, whole hole": 0.24, "r²SCAN, half a hole": 0.23, "LAK, whole hole": 0.23}, "mean energy": {"r²SCAN, whole hole": -0.49, "r²SCAN, half a hole": -0.42, "LAK, whole hole": -0.49}}, "run_times": ["r²SCAN ground state, with core levels and field gradients, in VASP, 2 runs (173 to 174 atoms): 551 to 692 s each on 16 vCPUs (AMD EPYC, Intel Xeon).", "r²SCAN single point with a core hole, and its absorption at that density, in VASP, 2 runs (173 to 174 atoms): 1,988 to 2,339 s each on 16 vCPUs (AMD EPYC).", "r²SCAN single point with half a core hole, and its absorption at that density, in VASP, 2 runs (173 to 174 atoms): 1,375 to 1,660 s each on 16 vCPUs (AMD EPYC).", "LAK single point with a core hole, and its absorption at that density, in VASP, 2 runs (173 to 174 atoms): 2,078 to 2,344 s each on 16 vCPUs (AMD EPYC).", "LAK ground state, with core levels and field gradients, in VASP, 2 runs (173 to 174 atoms): 617 to 714 s each on 16 vCPUs (AMD EPYC, Intel Xeon)."]}